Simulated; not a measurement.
{"formula": "Lu2O2Se", "space_group": "P6_3/mmc", "property": "electric field gradients and quadrupole couplings", "method": {"name": "r²SCAN", "program": "dft", "known_error": "In our tests on 74 crystals, 83 quadrupole couplings of various elements lay typically 10% from the measured ones, and within 25% four times in five, though small ones can be far off."}, "notes": ["The gradients are for atoms at rest. Vzz is the tensor's principal value of largest size. A coupling is the size of eQVzz/h, for the isotope's tabulated quadrupole moment Q (Stone, IAEA, INDC(NDS)-0833, 2021).", "Spin–orbit coupling is left out, which can move the gradients at and beside Lu. In our tests it moved some heavy elements' by next to nothing, and Bi's in Bi₂Se₃ by over half.", "The remaining notes are on the crystal's structure and ground state.", "The gap in r²SCAN is typically 20 to 30% too narrow, by our tests."], "values": {"sites": {"Lu": {"Vzz_1e21_V_per_m2": -0.24, "asymmetry": 0.0, "isotope": "175Lu", "quadrupole_coupling_size_MHz": 20.3, "highest_NQR_line_MHz": 4.35}, "O": {"Vzz_1e21_V_per_m2": -1.92, "asymmetry": 0.0, "Vzz_axis": "along c (towards a neighbouring Lu)", "isotope": "17O", "quadrupole_coupling_size_MHz": 1.19, "highest_NQR_line_MHz": 0.357}, "Se": {"Vzz_1e21_V_per_m2": 6.72, "asymmetry": 0.0}}}, "structure": {"cell": {"a": 3.739, "c": 13.391}, "sites": [["Lu", "4f", "1/3", "2/3", 0.1041], ["O", "4f", "1/3", "2/3", 0.5632], ["Se", "2b", 0, 0, 0.25]], "relaxed_in": "r²SCAN", "starting_structure": "a calculated one from the Alexandria database"}, "ground_state": {"method": "r²SCAN", "program": "dft", "energy_above_hull_meV_per_atom": 0, "magnetic_order": "none"}, "notes_on_the_results": {"notes": ["By Löwdin's projections, O's p orbital along the axis of Vzz holds 1.69 electrons, and the two across it 1.65 each on average. These counts move charge from anions to cations, so they compare only between sites with like neighbours, and to about 0.03 electron. In our tests an imbalance of under 0.2 electron followed the gradient poorly."]}, "run_times": {"this_property": ["r²SCAN single point with electric field gradients (10 atoms, 300 k-points): 18 s on 4 vCPUs (Intel Xeon).", "r²SCAN single point (10 atoms, 300 k-points): 19 s on 4 vCPUs (Intel Xeon).", "Together these used 2.5 vCPU-minutes."]}}